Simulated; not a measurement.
{"formula": "Ba2ZnWO6", "space_group": "Fm-3m", "property": "the electronic and static permittivities, Born charges and optical vibrations at Γ", "method": {"name": "the dielectric response, starting from the crystal as relaxed in PBE0", "program": "our DFT code", "run_in": "PBE0", "as_run": ["Our DFT code calculated the response to a field and the vibrations at Γ by perturbation theory in PBE0, for the relaxed crystal."], "by_quantity": ["birefringence: PBE0, of the electrons alone, at long wavelengths; in size", "refractive index: PBE0, of the electrons alone, at long wavelengths"], "in_general": "Perturbation theory gives the electronic permittivity and, except in most magnets, the Born charges. Where it can't take the ground state's functional, another stands in. Harmonic vibrations give the ions' part. Against measurements, r²SCAN's electronic permittivity was typically 5% off (HSE06's 2%), at worst 31% high or 66% low, and the top frequency 3%. Across 120 crystals, r²SCAN's static permittivity was typically 4% off below 20, and 21% above. Our DFT code gives the electrons' response and force constants. A repeat uses VASP. Our own scripts take slopes where runs give only forces or Berry phases, impose symmetry and sum rules, find the modes, and apply Gonze and Lee's formulas."}, "notes": ["Our DFT code calculated the response to a field and the vibrations at Γ by perturbation theory in PBE0, for the relaxed crystal."], "values": {"electronic_permittivity": 4.29, "static_permittivity": 35.6, "refractive_index": 2.071, "birefringence": 0, "lowest_optical_vibration_at_Γ_in_cm⁻¹": 117, "highest_vibration_at_Γ_without_the_longitudinal_shift_in_cm⁻¹": 838, "highest_vibration_at_Γ_with_the_longitudinal_shift_in_cm⁻¹": 838}, "structure": {"cell": {"a": 8.121}, "sites": [["Ba", "8c", 0.25, 0.25, 0.25], ["Zn", "4a", 0, 0, 0], ["W", "4b", 0.5, 0.5, 0.5], ["O", "24e", 0.2638, 0, 0]], "relaxed_in": "PBE0", "starting_structure": "a calculated one from the Materials Project"}, "notes_on_the_results": {"notes": ["Electronic permittivity ε∞, with the ions held: 4.29. Well below the gap and above the vibrations, the mean gives a refractive index of 2.071.", "Born charges in e, as means over directions: Ba +2.79, Zn +3.18, W +7.15, O −2.65 (principal values −4.18, −1.89 and −1.89).", "Static permittivity, with the ions free and the cell held: 35.6. Of the 31.4 that the ions add to the mean, 15.9 comes from the vibration at 142 cm⁻¹ (kinetic energy 81% Zn and 17% O), 9.11 from that at 126 cm⁻¹ (54% Ba, 24% W and 19% O) and 5.18 from that at 303 cm⁻¹ (51% O and 42% W). The polar vibrations' mean frequency, weighted by what each adds and taken over inverse squares, is 149 cm⁻¹.", "Optical vibrations at Γ, without the longitudinal shift, in cm⁻¹: 117 (×3), 122 (×3), 126* (×3), 142* (×3), 256 (×3), 303* (×3), 436 (×3), 535 (×2), 577* (×3), 838. Those marked * are infrared-active. The lowest one's kinetic energy is 100% Ba, and the highest one's 100% O. With the field that a long polar wave brings, the polar vibrations reach 714 cm⁻¹ at most, so the highest frequency is still the 838 of one that isn't polar."]}, "run_times": {"this_calculation": ["Our DFT code, PBE0 DFPT Γ-point phonons with their ground state (10 atoms, 4×4×4 k-mesh): 3.5 min on 16 vCPUs (AMD EPYC).", "Our DFT code, PBE0 single point (10 atoms, 16 k-points): 28 s on 16 vCPUs (AMD EPYC).", "Our DFT code, PBE0 DFPT permittivity and Born charges with their ground state, 2 runs (10 atoms): 23 s (16 k-points) and 27 s (4×4×4 k-mesh) on 16 vCPUs.", "Together these used 77 vCPU-minutes."]}}